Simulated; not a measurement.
{"formula": "ZnP2", "space_group": "P4_32_12", "property": "infrared spectrum", "method": {"name": "r²SCAN, from the harmonic vibrations at Γ and the Born charges", "program": "dft", "known_error": "In our tests of r²SCAN on 200 measured infrared and Raman lines of 41 crystals, half of the frequencies were within 1.6% and nine in ten within 7%, soft ones worst, but no intensity was compared with a measurement."}, "notes": ["By symmetry, the optical modes are 9A1 + 9B1 + 9B2, seen in Raman spectra alone; 8A2, seen in infrared spectra alone; and 17E, seen in both Raman and infrared spectra.", "The lines are at their harmonic, transverse frequencies. Stability away from Γ wasn't calculated. Only some are described one by one, mostly the strongest. Intensities are areas, averaged over directions and for a mole of the formula as it's written. A relative one has the largest as 100, and is null where symmetry forbids the line. Brackets give the direction of the field that is absorbed. Only the main shares of the kinetic energy are given. A line with no motion named may still stretch bonds.", "The remaining notes are on the crystal's structure and ground state.", "The gap in r²SCAN is typically 20 to 30% too narrow, by our tests."], "caution": "Some of these results are doubtful; see the notes after them.", "structure": {"cell": {"a": 5.059, "c": 18.43}, "sites": [["Zn", "8b", 0.1373, 0.3456, 0.1991], ["P", "8b", 0.0087, 0.0178, 0.374], ["P", "8b", 0.1808, 0.6967, 0.441]], "relaxed_in": "r²SCAN", "starting_structure": "a measured one from the Crystallography Open Database"}, "values": {"infrared_active_lines": 25, "strongest_line_cm-1": 231, "its_intensity_km_per_mol": 55.6, "total_intensity_km_per_mol": 222, "highest_polar_longitudinal_frequency_cm-1": 481, "lines": [{"frequency_cm-1": 60, "symmetry": "B1", "relative_intensity": null, "raman_active": true, "kinetic_energy": "Zn 53%, P 47%"}, {"frequency_cm-1": 231, "symmetry": "E (⊥ c)", "relative_intensity": 100, "raman_active": true, "kinetic_energy": "Zn 51%, P 49%"}, {"frequency_cm-1": 249, "symmetry": "E (⊥ c)", "relative_intensity": 20, "raman_active": true, "kinetic_energy": "P 58%, Zn 42%"}, {"frequency_cm-1": 250, "symmetry": "A2 (∥ c)", "relative_intensity": 81, "raman_active": false, "kinetic_energy": "P 51%, Zn 49%"}, {"frequency_cm-1": 283, "symmetry": "E (⊥ c)", "relative_intensity": 49, "raman_active": true, "kinetic_energy": "P 80%, Zn 20%"}, {"frequency_cm-1": 339, "symmetry": "A2 (∥ c)", "relative_intensity": 30, "raman_active": false, "kinetic_energy": "P 87%"}, {"frequency_cm-1": 343, "symmetry": "A2 (∥ c)", "relative_intensity": 19, "raman_active": false, "kinetic_energy": "P 98%"}, {"frequency_cm-1": 343, "symmetry": "E (⊥ c)", "relative_intensity": 12, "raman_active": true, "kinetic_energy": "P 87%"}, {"frequency_cm-1": 362, "symmetry": "E (⊥ c)", "relative_intensity": 53, "raman_active": true, "kinetic_energy": "P 86%"}, {"frequency_cm-1": 481, "symmetry": "A2 (∥ c)", "relative_intensity": 3, "raman_active": false, "kinetic_energy": "P 100%", "motion": "stretches P–P"}], "all_absorbing_lines_cm-1": [61, 89, 103, 116, 129, 130, 133, 158, 231, 237, 249, 250, 283, 326, 338, 339, 343, 343, 362, 422, 452, 453, 466, 475, 481], "their_relative_intensities": [0, 0, 1, 1, 0, 1, 0, 4, 100, 8, 20, 81, 49, 0, 2, 30, 19, 12, 53, 4, 3, 0, 0, 7, 3]}, "ground_state": {"method": "r²SCAN", "program": "dft", "energy_above_hull_meV_per_atom": 0, "magnetic_order": "none"}, "notes_on_the_results": {"notes": ["The second strongest line, at 250 cm⁻¹, is 81% as strong as the strongest, so a small error could make them change places.", "The Born charges, as means over directions and each element's atoms, are 1.40 for Zn and −0.70 for P."]}, "run_times": {"this_property": ["r²SCAN DFPT Γ-point phonons, permittivity and Born charges with their ground state (24 atoms, 32 k-points, 400-point k-mesh for the field's response in a reduced basis): 9.2 min on 16 vCPUs (Intel Xeon)."]}}